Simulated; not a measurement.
{"formula": "CuBS2", "space_group": "I-42d", "property": "infrared spectrum", "method": {"name": "r²SCAN, from the harmonic vibrations at Γ and the Born charges", "program": "dft", "known_error": "In our tests of r²SCAN on 200 measured infrared and Raman lines of 41 crystals, half of the frequencies were within 1.6% and nine in ten within 7%, soft ones worst, but no intensity was compared with a measurement."}, "notes": ["By symmetry, the optical modes are A1 + 3B1, seen in Raman spectra alone; 3B2 + 6E, seen in both Raman and infrared spectra; and 2A2, seen in neither.", "The lines are at their harmonic, transverse frequencies. Stability away from Γ wasn't calculated. Only some are described one by one, mostly the strongest. Intensities are areas, averaged over directions and for a mole of the formula as it's written. A relative one has the largest as 100. Brackets give the direction of the field that is absorbed. Only the main shares of the kinetic energy are given. A line with no motion named may still stretch bonds.", "The remaining notes are on the crystal's structure and ground state.", "r²SCAN puts Cu's and Ag's filled d levels too high, so such a compound's gap is typically 0.6 to 1.1 eV too narrow, and can close."], "values": {"infrared_active_lines": 9, "strongest_line_cm-1": 654, "its_intensity_km_per_mol": 649, "total_intensity_km_per_mol": 1324, "highest_polar_longitudinal_frequency_cm-1": 683, "lines": [{"frequency_cm-1": 104, "symmetry": "E (⊥ c)", "relative_intensity": 0, "raman_active": true, "kinetic_energy": "Cu 83%, S 17%"}, {"frequency_cm-1": 204, "symmetry": "E (⊥ c)", "relative_intensity": 3, "raman_active": true, "kinetic_energy": "Cu 53%, S 39%"}, {"frequency_cm-1": 362, "symmetry": "B2 (∥ c)", "relative_intensity": 3, "raman_active": true, "kinetic_energy": "S 88%"}, {"frequency_cm-1": 555, "symmetry": "B2 (∥ c)", "relative_intensity": 75, "raman_active": true, "kinetic_energy": "B 71%, S 29%", "motion": "stretches B–S"}, {"frequency_cm-1": 574, "symmetry": "E (⊥ c)", "relative_intensity": 21, "raman_active": true, "kinetic_energy": "B 84%, S 16%", "motion": "stretches B–S"}, {"frequency_cm-1": 654, "symmetry": "E (⊥ c)", "relative_intensity": 100, "raman_active": true, "kinetic_energy": "B 85%", "motion": "stretches B–S"}], "all_absorbing_lines_cm-1": [104, 173, 204, 312, 351, 362, 555, 574, 654], "their_relative_intensities": [0, 0, 3, 1, 1, 3, 75, 21, 100]}, "structure": {"cell": {"a": 4.988, "c": 9.041}, "sites": [["Cu", "4a", 0, 0, 0], ["B", "4b", 0, 0, 0.5], ["S", "8d", 0.303, 0.25, 0.125]], "relaxed_in": "r²SCAN", "starting_structure": "a calculated one from the Materials Project"}, "ground_state": {"method": "r²SCAN", "program": "dft", "energy_above_hull_meV_per_atom": 0, "magnetic_order": "none"}, "notes_on_the_results": {"notes": ["The Born charges, as means over directions and each element's atoms, are 0.50 for Cu, 1.91 for B and −1.21 for S."]}, "run_times": {"this_property": ["r²SCAN DFPT Γ-point phonons, permittivity and Born charges with their ground state (8 atoms, 128 k-points, 128-point k-mesh for the field's response in a reduced basis): 2.1 min on 16 vCPUs (AMD EPYC)."]}}